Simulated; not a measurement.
{"formula": "PtBi2", "space_group": "Pa-3", "property": "dilute substitutional solute", "of": {"solute": "Ir"}, "method": {"name": "r²SCAN+rVV10 supercell, relaxed in a fixed cell and corrected for its strain", "program": "dft", "known_error": "In pure non-magnetic metals, plain r²SCAN missed 22 measured heats of solution by 0.13 eV on average and up to 0.5, 32 changes of volume by 0.6 Å³ and up to 3.8, with transition metals' the worst, and 18 bindings with a vacancy by 0.07 eV and up to 0.2, and all three heats at saturation were 0.3 to 0.7 eV too high; no compound was checked."}, "notes": ["One atom of Ir took the place of one of Pt or Bi in a supercell of 48 atoms that repeats every 11.7 Å, and the atoms were relaxed in the fixed cell. Each of two unlike sites was calculated.", "The values leave out spin–orbit coupling.", "The remaining notes are on the crystal's structure and ground state.", "A real form can lie above another if it is made at high pressure or temperature. DFT can also misrank two forms, as r²SCAN puts rutile above anatase, and hcp Co above bcc."], "structure": {"cell": {"a": 6.734}, "sites": [["Pt", "4a", 0, 0, 0], ["Bi", "8c", 0.3709, 0.3709, 0.3709]], "relaxed_in": "r²SCAN+rVV10", "starting_structure": "a measured one from the Crystallography Open Database"}, "values": {"replaces": "Pt", "heat_of_solution_from_its_element_eV": 0.0, "chemical_potential_of_the_replaced_atom_for_that_heat_from_its_element_eV": -0.8, "heat_of_solution_at_saturation_eV": 0.18, "change_of_volume_Å3_per_solute_atom": -3.6}, "ground_state": {"method": "r²SCAN+rVV10", "program": "dft", "energy_above_hull_meV_per_atom": 7, "magnetic_order": "none"}, "notes_on_the_results": {"notes": ["Its heat of solution on Pt is 0.00 eV, counted from fcc Ir (space group Fm-3m). That is for the growth of the host that favours the solute most, with a chemical potential, counted from the element at 0 K, of −0.80 eV for Pt, in equilibrium with elemental Bi. The heat would be 2.28 eV on Bi, in the growth that favours each. So those differences needn't be site preferences. The Ir prefers the site of Pt to that of Bi by 2.54 eV where the host is grown poorest in Pt, and the site of Pt to that of Bi by 1.75 eV where it is poorest in Bi. At saturation the heat on Pt is 0.18 eV, with chemical potentials, counted from the elements at 0 K, of −0.18 eV for Ir and −0.80 eV for Pt, in equilibrium with solid IrBi₂ from the Materials Project. The higher the heat at saturation, the less dissolves.", "With the Ir on Pt, relaxing moves the nearest atoms: 6 Bi by 0.04 Å inwards. The Ir stays on the site, and as nearest neighbours has 6 Bi at 2.75 Å. By the cell's stress and the host's bulk modulus, each atom of Ir would shrink the crystal by 3.6 Å³, or 14% of a mean atom's volume. The Ir has next to no moment.", "On Bi the Ir would change the volume by −12.1 Å³, and has 3 Pt at 2.63 Å and 1 Bi at 2.66 Å.", "No site between the atoms was calculated. Each cell was relaxed again after the Ir had been pushed 0.3 Å off its place, so that no symmetry could hold it. That gained no more than 0.02 eV. A lower form may still have been missed. Zero-point motion and the entropy of vibrations are left out.", "The remaining notes are on the crystal's structure and ground state.", "The crystal lies 7 meV per atom above another structure of this formula, one from the Materials Project in space group Pbca.", "Spin–orbit coupling takes the ground state's density of states at the Fermi level from 0.27 to 0.20 per eV per atom."]}, "run_times": {"this_property": ["Choice of a supercell: 2 s on 16 vCPUs (AMD EPYC).", "r²SCAN+rVV10 single point, 7 runs: from 7 s (12 atoms, 500 k-points) to 1.9 min (48 atoms, 5×5×5 k-mesh) on 16 vCPUs, summing to 5.9 min.", "r²SCAN+rVV10 relaxation in a fixed cell, 6 runs (48 atoms, 3×3×3 k-mesh): from 22 s (5 steps) to 1.8 min (8 steps) on 16 vCPUs, summing to 7.3 min.", "Together these used 3.5 vCPU-hours.", "Its runs, timed or not, include those on the perfect crystal, but not any shared ones behind its elements' energies and its competing phases."]}}